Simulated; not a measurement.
{"fragment": "CH2NHC", "formula": "C2H3N", "face": "CoSi₂(110)", "about": "Part of a network of reactions for the thermal atomic layer deposition of CoSi2 on itself. The slab was cut from the crystal at rev-vdW-DF2's lattice (a = 5.349 Å), and is 7.6 Å thick, with its lowest 60% of atoms held and Co and Si outermost. In rev-vdW-DF2 its surface energy is 16% above that of the lowest face that was tried, (111), at chemical potentials midway between those of the film's equilibria with its two neighbouring solids. In rev-vdW-DF2's tests of this slab with Cl, CO and an adatom, a finer k-mesh than the energies' moved an energy of adsorption by up to 0.03 eV (1.8%), a wider cell (where the site was the same) by 0.02 eV (1.3%), and more held layers by 0.03 eV (1.8%), where the percentages are of those energies' mean size.", "method": "Plane-wave PAW DFT. rev-vdW-DF2 made the structures and vibrations, from starts that learned potentials proposed, and r²SCAN+rVV10, optB88-vdW and RPBE are single points on those structures. optB88-vdW is close kin to rev-vdW-DF2, so their agreement shows little, and RPBE has no dispersion, so it binds large fragments too weakly. A star marks what is adsorbed. Each fragment is alone in its cell on a clean face, where a film that grows is crowded and rough. Energies are electronic, with no zero-point energy unless they say so. The slab is Co30Si60, with its lowest 54 atoms held, in a cell of 1.21 nm² by 22.5 Å, with a dipole correction. Its k-mesh is 2×2 shifted for structures and 3×3 shifted for energies, which are extrapolated from a Gaussian smearing of 0.2 eV. Each energy had a search for lower electronic states. rev-vdW-DF2's also tested for a magnet, and the other methods have spin only where it found one. Free molecules and solids were relaxed in rev-vdW-DF2 too, in cells and meshes of their own, and each method has one cutoff for them and the slab. Atoms count as bonded within 1.22 times the sum of their covalent radii plus 0.1 Å, and hollows of different stacking aren't told apart. Wavenumbers are with the slab held still, so by the reduced mass the stretch of a bond to one of its atoms is too low, by up to about half where that atom is much the lighter.", "search": "The learned potential PET-MAD relaxed 112 starts, which were made by docking it at random sites. It then tried 64 changes to the lowest. Another learned potential relaxed 144 more starts. DFT relaxed 5 of the proposed structures.", "known_errors": ["Against 9 binding energies of H, O and small molecules on Ru, Rh and Ir, derived from measurements, the mean absolute error was 0.33 eV (29% of the mean size) in rev-vdW-DF2, 0.49 (43%) in r²SCAN+rVV10, 0.33 (29%) in optB88-vdW and 0.29 (25%) in RPBE. In rev-vdW-DF2, all of them were too strong. RPBE's error is mostly that of NH₃ and two alkanes, which it binds too weakly or not at all. In rev-vdW-DF2, 7 differences between them of over 0.2 eV (0.61 on average) were 25% off, and 100% had the right sign. So rev-vdW-DF2 missed our pass mark (0.2 eV and 25%, with differences under 50% off and 85% right in sign). Trends between faces are barely tested. No measured case had a halogen, a precursor or a large ligand, or was on Mo or a compound.", "A random 75 early fragments were searched again, about three times as hard and from another seed. In rev-vdW-DF2 that found a state over 0.1 eV lower (3% of a mean formation energy) in 6 of them, by at most 0.8 eV. The larger ones among them had had about 50 to 65 starts on PET-MAD, where later ones have 112."], "first_starts_that_became_something_else_on_PET-MAD": {"cyclo[CCH2NH]*": 2, "CH2NC* + H*": 2, "CH2* + CNH*": 1}, "formation_energy_eV": {"reaction": "2 CH4(g) + NH3(g) → CH2NHC* + 4 H2(g)", "rev-vdW-DF2": 2.68, "r²SCAN+rVV10": 2.93, "optB88-vdW": 2.64, "RPBE": 3.73, "range": "1.09 eV, 36% of their mean size (0.29 eV without RPBE)", "signs": "agree"}, "in_rev-vdW-DF2": {"bonded": "C to 1 Co and 1 Si; C to 1 Si", "bonds_to_the_slab_Å": {"C1–Si(s)": [1.85], "C1–Co(s)": [1.86], "C4–Si(s)": [1.98]}, "own_bonds_Å": {"C1–N2": 1.31, "N2–H3": 1.03, "N2–C4": 1.47, "C4–H5": 1.1, "C4–H6": 1.1}, "bader_charge_e": -1.24, "bader_charges_e": {"C1": -0.32, "N2": -1.13, "H3": 0.39, "C4": -0.26, "H5": 0.04, "H6": 0.04}, "work_function_eV": {"clean": 5.09, "with_it": 4.6}, "d_band_centre_of_the_bonded_atoms_when_clean_eV": -1.17, "largest_move_of_a_slab_atom_Å": 0.33, "poses_and_their_eV_above_it_on_the_structures_mesh": [["C to 1 Co and 1 Si; C to 1 Si", 0.0], ["C to 2 Si; C to 1 Co and 1 Si; H to 1 Co", 0.12], ["C to 1 Co and 1 Si; C to 1 Si", 0.31]], "structure_Å": "C1 0.00 0.00 1.16; N2 1.02 0.27 1.94; H3 1.51 -0.48 2.44; C4 1.67 1.58 1.89; H5 0.96 2.35 2.24; H6 2.55 1.59 2.55; Co(s) -0.99 -1.20 0.13; Si(s) -0.61 1.22 -0.10; Si(s) 2.23 2.02 0.05"}, "run_times": ["a search for a fragment's poses with the learned potential PET-MAD (96 atoms): 794 s on 16 vCPUs (Intel Xeon).", "relaxations with a learned potential, and not DFT (96 atoms): 20 s on one shared H100.", "rev-vdW-DF2 relaxation of a slab, 6 runs (90 to 96 atoms): 25 to 229 s each on 16 vCPUs (AMD EPYC, Intel Xeon).", "rev-vdW-DF2 single point on a slab, with a search for lower electronic states, 3 runs (90 to 96 atoms): 28 to 429 s each on 16 vCPUs (AMD EPYC).", "r²SCAN+rVV10 single point on a slab, with a search for lower electronic states, 2 runs (90 to 96 atoms): 133 to 234 s each on 16 vCPUs (AMD EPYC, Intel Xeon).", "optB88-vdW single point on a slab, with a search for lower electronic states, 2 runs (90 to 96 atoms): 46 to 47 s each on 16 vCPUs (AMD EPYC, Intel Xeon).", "RPBE single point on a slab, with a search for lower electronic states, 2 runs (90 to 96 atoms): 50 to 74 s each on 16 vCPUs (Intel Xeon).", "rev-vdW-DF2 force constants of an adsorbate by finite differences in the DFT code (96 atoms): 689 s on 16 vCPUs (Intel Xeon)."]}